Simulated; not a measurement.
{"formula": "SrHfO3", "space_group": "Pnma", "property": "relaxed structure and ground state", "method": {"name": "RPBE", "program": "dft", "in_general": "The crystal is relaxed with density functional theory in a plane-wave PAW code, using RPBE, a GGA functional, with spin. DFT starts from a learned potential's guess (PET-MAD or PET-OMat) where that lies near the starting structure, and from the starting structure too where the guess goes far. A few collinear magnetic orders are tried wherever a moment survives, and the relaxation keeps the starting symmetry unless such an order lowers it. All this is at 0 K, for perfectly ordered crystals, without zero-point energy, spin–orbit coupling, a Hubbard U or long-range dispersion forces."}, "values": {"volume_Å3_per_atom": 14.33, "density_g_per_cm3": 7.28, "formation_energy_eV_per_atom": -3.149, "band_gap_eV": 4.22, "least_direct_gap_eV": 4.24, "magnetic_order": "none"}, "structure": {"cell": {"a": 5.897, "b": 8.297, "c": 5.857}, "sites": [["Sr", "4c", 0.0256, 0.25, 0.4943], ["Hf", "4a", 0, 0, 0], ["O", "4c", 0.4846, 0.25, 0.5689], ["O", "8d", 0.2186, 0.5362, 0.7184]], "relaxed_in": "RPBE", "starting_structure": "a calculated one from the Materials Project", "before_relaxation": {"space_group": "Pnma", "cell": {"a": 5.777, "b": 8.141, "c": 5.761}, "sites": [["Sr", "4c", 0.0244, 0.25, 0.4948], ["Hf", "4a", 0, 0, 0], ["O", "4c", 0.4866, 0.25, 0.5663], ["O", "8d", 0.2193, 0.5348, 0.7193]]}}, "notes_on_the_results": {"notes": ["Relaxed SrHfO₃: space group Pnma, 20 atoms in the primitive cell, 14.33 Å³ per atom, 7.28 g/cm³", "Neighbours: Sr has 10 O at 2.57 to 3.31 Å [2 more O at 3.43 Å]. Hf has 6 O (2 at 2.11 and 4 at 2.12 Å) [HfO₆ octahedron]. O1 has 2 Hf at 2.12 Å (157° apart) and 4 Sr (2 at 2.57 to 2.74 and 2 at 3.22 to 3.31 Å). O2 has 2 Hf at 2.11 and 2.12 Å (158° apart) and 3 Sr (1 at 2.60, 1 at 2.83 and 1 at 2.94 Å). The shortest Sr–Hf distance is 3.48 Å.", "Formation energy: −3.149 eV per atom, from fcc Sr (space group Fm-3m, ferromagnetic in RPBE, unlike the real metal), hcp Hf (space group P6_3/mmc) and O₂ molecules.", "Magnetism: no moments survive from a start with parallel spins.", "Band gap (RPBE): 4.22 eV, indirect, from the zone-boundary point k = (0.5, 0, 0.5) to Γ. The least direct gap is 4.24 eV, at Γ. Here k is in the reciprocal axes of the conventional cell."]}, "run_times": {"this_calculation": ["RPBE single point, 2 runs (20 atoms): 12 s (36 k-points, spin-polarised) and 17 s (150 k-points) on 4 vCPUs (AMD EPYC).", "RPBE relaxation (20 atoms, 36 k-points, 6 steps): 16 s on 4 vCPUs (AMD EPYC).", "RPBE single point with band energies (20 atoms, 36 k-points, bands at 73 k-points): 9 s on 16 vCPUs (Intel Xeon).", "RPBE single point with band energies (20 atoms, 36 k-points, bands at 25 k-points): 13 s on 4 vCPUs (AMD EPYC).", "Together these used 6.3 vCPU-minutes."]}}